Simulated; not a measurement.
{"formula": "Na2RuCl6", "space_group": "P2_1/c", "property": "magnetic ground state among collinear orders", "method": {"name": "r²SCAN", "program": "dft", "known_error": "On insulators without a U in our tests, it told rightly whether a magnet has a net moment or is an antiferromagnet in 124 of 135, missed measured ordered moments by 0.4 μB on average, and gave an order to 9 of 22 that really have none. Its competing phases and elements may have used any of our builds. Put on one zero, their energies agreed within 0.13 meV per atom in nine of ten, but about one magnetic run in fifty ended in another state."}, "notes": ["The moments are spins alone, and a site's is that within a sphere whose radius is about 0.4 of its atom's shortest bond. That holds only a third to three quarters of a 4d or 5d ion's spin.", "A label such as Cl1 counts that element's sites, in the structure's order."], "caution": "Some of these results are doubtful; see the notes after them.", "values": {"magnetic_order": "antiferromagnetic", "kind_of_order_is_decided_in_this_method": false, "net_moment_μB_per_formula_unit": 0.0, "site_moments_μB": {"Ru": [1.34, -1.34], "Cl1": [0.04, -0.04], "Cl2": [0.07, -0.07]}, "list_of_orders": [{"order": "the ground state's order (spins opposed in 1/3 of the Ru–Ru pairs at 6.55 Å, half at 6.83 Å and all at 6.86 Å)", "energy_meV_per_magnetic_atom": -0.8}, {"order": "spins opposed in all of the Ru–Ru pairs at 6.55 Å, none at 6.83 Å and none at 6.86 Å", "energy_meV_per_magnetic_atom": -0.1}, {"order": "parallel spins", "energy_meV_per_magnetic_atom": 0}, {"order": "spins opposed in 1/3 of the Ru–Ru pairs at 6.55 Å, half at 6.83 Å and none at 6.86 Å", "energy_meV_per_magnetic_atom": 0.1}]}, "structure": {"cell": {"a": 6.547, "b": 6.86, "c": 11.172, "beta": 122.4}, "sites": [["Na", "4e", 0.3054, 0.1004, 0.7717], ["Ru", "2a", 0, 0, 0], ["Cl", "4e", 0.1081, 0.0268, 0.2361], ["Cl", "4e", 0.2205, 0.713, 0.0552], ["Cl", "4e", 0.3461, 0.1828, 0.0566]], "relaxed_in": "r²SCAN", "starting_structure": "a calculated one from the Alexandria database"}, "ground_state": {"method": "r²SCAN", "program": "dft", "energy_above_hull_meV_per_atom": 0}, "notes_on_the_results": {"notes": ["By their coarse meshes of k-points, the list's energies can be several meV off.", "The lowest orders that were compared lie within 1 meV per magnetic atom of each other, so in this method the crystal would order only below about 10 K, if at all, unless other pairs of spins couple more strongly.", "The magnetic order is undecided, since the lowest states are too close to rank with confidence. One of them has a net moment of 2.0 μB per formula unit, and the values are for another. Spins are opposed in 1/3 of the Ru–Ru pairs at 6.55 Å and in half at 6.83 Å. The spins form (010) layers 3.4 Å apart, two up and two down. With its spins parallel, the net moment is 2.00 μB per formula unit, which counts the spin outside the spheres too.", "This is the lowest state found from nine collinear starts. The list's distances and energies, per Ru, are from rougher runs with fewer k-points, on the structure relaxed from parallel spins. With the full k-points, and relaxed only where that promised a gain, this state lies 0.8 meV per Ru below parallel spins. Relaxing this order promised next to no gain, so its structure is the one to which the parallel start relaxed. The gap depends on the order: in r²SCAN and on the same k-points, another state, with a net moment of 2.0 μB per formula unit, has a gap that is 0.11 eV narrower. The list leaves out further states, from +0.1 up.", "Without a U, the gap in r²SCAN of a compound with moments on an open d shell can be several times too narrow.", "The ground state leaves out spin–orbit coupling, which is strong on Ru, and can change or remove the moments, and with them the order and any gap."]}}